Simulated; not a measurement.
{"formula": "Fe3Rh12Cu", "space_group": "P4/mmm", "property": "magnetic ground state among collinear orders", "method": {"name": "r²SCAN", "program": "dft", "known_error": "On metals of V to Ni other than oxides and halides in our tests, it told rightly whether a magnet has a net moment or is an antiferromagnet in 82 of 96, made strong magnets' net moments 14% too large on average, and gave moments to 13 of 22 that have no magnetic order. Its competing phases and elements may have used any of our builds. Put on one zero, their energies agreed within 0.13 meV per atom in nine of ten, but about one magnetic run in fifty ended in another state."}, "notes": ["The moments are spins alone, and a site's is that within a sphere whose radius is about 0.4 of its atom's shortest bond.", "A label such as Fe1 counts that element's sites, in the structure's order.", "r²SCAN puts the magnetic metals Cr, Fe and Co too low in energy beside many of their compounds, so one that has been made can seem unstable, most of all where that element is among its competing phases.", "Plain r²SCAN's moments in the antiferromagnetic metals that we tested were about right where the measured ones are large, but 1 to 2 μB too high where those are about 2 μB or less. Plain r²SCAN also gives moments, small or large, to many metals that have no magnetic order."], "caution": "Some of these results are doubtful; see the notes after them.", "values": {"magnetic_order": "antiferromagnetic", "kind_of_order_is_decided_in_this_method": false, "net_moment_μB_per_formula_unit": 0.0, "site_moments_μB": {"Fe1": [3.36, -3.36], "Fe2": [3.36, -3.36], "Rh1": [0.23, -0.23], "Rh3": [0.29, -0.29], "Rh4": [0.06, -0.06], "Rh5": [0.36, -0.36]}, "list_of_orders": [{"order": "spins opposed in none of the Fe1–Fe1 pairs at 3.78 Å, half of the Fe1–Fe2 pairs at 3.79 Å and all of the Fe2–Fe2 pairs at 7.49 Å", "energy_meV_per_magnetic_atom": -9.8}, {"order": "spins opposed in none of the Fe1–Fe1 pairs at 3.78 Å, all of the Fe1–Fe2 pairs at 3.79 Å and none of the Fe2–Fe2 pairs at 7.49 Å", "energy_meV_per_magnetic_atom": -5.0}, {"order": "the ground state's order (spins opposed in none of the Fe1–Fe1 pairs at 3.78 Å, all of the Fe1–Fe2 pairs at 3.79 Å and all of the Fe2–Fe2 pairs at 7.49 Å)", "energy_meV_per_magnetic_atom": -4.2}, {"order": "parallel spins", "energy_meV_per_magnetic_atom": 0}, {"order": "spins opposed in all of the Fe1–Fe1 pairs at 3.78 Å, none of the Fe1–Fe2 pairs at 3.79 Å and all of the Fe2–Fe2 pairs at 7.49 Å", "energy_meV_per_magnetic_atom": 83}]}, "structure": {"cell": {"a": 3.775, "c": 15.069}, "sites": [["Fe", "1a", 0, 0, 0], ["Fe", "2g", 0, 0, 0.2521], ["Rh", "1c", 0.5, 0.5, 0], ["Rh", "1d", 0.5, 0.5, 0.5], ["Rh", "2h", 0.5, 0.5, 0.2492], ["Rh", "4i", 0, 0.5, 0.125], ["Rh", "4i", 0, 0.5, 0.3744], ["Cu", "1b", 0, 0, 0.5]], "relaxed_in": "r²SCAN", "starting_structure": "a calculated one from the Alexandria database"}, "ground_state": {"method": "r²SCAN", "program": "dft", "energy_above_hull_meV_per_atom": 43}, "notes_on_the_results": {"notes": ["By their coarse meshes of k-points, the list's energies can be several meV off.", "The magnetic order is undecided, since the lowest states are too close to rank with confidence. One of them has a net moment of 4.3 μB per formula unit, and the values are for another. Spins are parallel out to 3.78 Å, and opposed in all of the Fe1–Fe2 pairs at 3.80 Å and in none of the Fe1–Fe1 pairs at 5.34 Å. The spins form alternating (001) layers, 3.8 to 7.5 Å apart.", "This is the lowest state found from 16 collinear starts. The list's distances and energies, per Fe, are from rougher runs with fewer k-points, on the structure relaxed from parallel spins. With the two compared states relaxed and with the full k-points, this state lies 7.0 meV per Fe below parallel spins. The order that is lowest in the list ends 0.8 meV per Fe above this one. The list leaves out further states, from +2.9 up."]}}